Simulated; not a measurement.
{"formula": "Ni8Ge2Si", "space_group": "C2/m", "property": "band gap", "method": {"name": "HSE06, without phonons or spin–orbit coupling", "program": "dft", "known_error": "In our tests HSE06 closed several narrow gaps, of up to 0.3 eV, and an optical one of 0.75 eV. A zero can also be false where the real crystal has a lower symmetry."}, "structure": {"cell": {"a": 12.792, "b": 3.682, "c": 5.487, "beta": 108.06}, "sites": [["Ni", "4i", 0.0896, 0, 0.4508], ["Ni", "4i", 0.1695, 0, 0.9287], ["Ni", "4i", 0.3384, 0, 0.7739], ["Ni", "4i", 0.4693, 0, 0.239], ["Ge", "4i", 0.3004, 0, 0.3293], ["Si", "2a", 0, 0, 0]], "relaxed_in": "r²SCAN", "starting_structure": "a calculated one from the Alexandria database"}, "values": {"band_gap_eV": 0.0}, "ground_state": {"method": "r²SCAN", "program": "dft", "energy_above_hull_meV_per_atom": 76, "band_gap_eV": 0.0, "magnetic_order": "none"}, "notes_on_the_results": {"notes": ["The remaining notes are on the crystal's structure and ground state.", "Another structure of this formula, one from Alexandria in space group Immm, lies 29 meV per atom below the crystal."]}, "run_times": {"this_property": ["HSE06 single point with band energies (11 atoms, 135 k-points, bands at 12 k-points): 49 s on 16 vCPUs (Intel Xeon)."]}}